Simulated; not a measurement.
{"formula": "Ga3O3(PO4)", "space_group": "R3m", "property": "point defect", "of": {"defect": "Sn on Ga's site"}, "method": {"name": "r²SCAN supercell at one k-point, searched from several starting structures in PBEsol, corrected for its size, and set against HSE06's band edges", "program": "VASP 6.6.1, with our DFT code for the band edges and the permittivity, and pydefect 0.10.1 for the correction", "known_error": "Twenty donors' levels were 0.15 eV from measured ones on average, but the seven deeper than 0.1 eV were 0.4 off and the worst 1.4; formation energies were 0.5 eV off for Schottky and Frenkel pairs, nearly all in halides, and a like calculation of neutral oxygen vacancies was 0.8 eV off."}, "notes": ["Charges from +1 to −1 were calculated, in a supercell of 88 atoms whose images lie 10.2 Å apart. There, at one mean-value k-point, away from Γ, VASP relaxed eleven defect structures with PBEsol, and then, with r²SCAN, the best at each charge that the defect held. A relaxation stops, often at its first step in the second functional, once it is predicted to gain under 4 meV more in the first or 8 meV in the second, and that gain is counted. One that runs out of steps may have up to 50 meV left. The size correction (after Kumagai and Oba) uses a static permittivity of 7.6 to 9.4 by axis.", "The remaining notes are on the crystal's structure and ground state.", "The gap in r²SCAN is typically 20 to 30% too narrow, by our tests."], "caution": "Some of these results are doubtful; see the notes after them.", "values": {"host_band_gap_eV": 5.43, "stable_charges": null, "transition_levels": [{"charges": "+1/0", "above_valence_band_eV": null, "below_conduction_band_eV": null}, {"charges": "0/-1", "above_valence_band_eV": null, "below_conduction_band_eV": null}], "formation_energy_with_fermi_level_at_valence_band_top_eV": {"+1": -2.69, "0": null, "-1": 7.0}, "formation_energy_with_fermi_level_in_mid_gap_eV": 0.03, "growth_for_these_energies": {"favours_the_defect": "most", "chemical_potentials_from_elements_at_0_K_eV": {"Sn": -0.14, "Ga": -1.13}, "in_equilibrium_with": ["solid SnO₂ from the Materials Project", "solid Sn₃(PO₄)₂ from the Materials Project"]}, "unpaired_electrons": {"+1": 0, "0": 1, "-1": 0}}, "structure": {"cell": {"a": 7.904, "c": 6.739}, "sites": [["Ga", "9b", 0.1299, 0.8701, 0], ["P", "3a", 0, 0, 0.5894], ["O", "3a", 0, 0, 0.8238], ["O", "9b", 0.207, 0.793, 0.772], ["O", "9b", 0.2265, 0.7735, 0.1965]], "relaxed_in": "r²SCAN", "starting_structure": "a measured one from the Crystallography Open Database"}, "ground_state": {"method": "r²SCAN", "program": "our DFT code", "energy_above_hull_meV_per_atom": 0, "magnetic_order": "none"}, "notes_on_the_results": {"notes": ["Aligned by the mean electrostatic potential, HSE06's valence-band top lies 0.85 eV below r²SCAN's, and its conduction-band bottom 0.39 eV above r²SCAN's, whose gap is 4.20 eV with the supercell's settings. Unless it is said below, a deep level stays put while those edges move, so its depth changes by that edge's shift.", "The charges' crossing (+1/−1) lies 4.84 eV above the valence-band top.", "At a charge of +1, it has 5 O at 1.96 to 2.12 Å, where Ga had 5 O at 1.86 to 2.14 Å. At a charge of −1, it has 5 O at 2.17 to 2.37 Å, where Ga had 5 O at 1.86 to 2.14 Å, and lies 0.3 Å off the site, and 2 O atoms have moved 0.7 to 0.8 Å off their sites. At a charge of 0 the defect has the localised electron. 40% of its orbital is on one Sn, with 40% in all on four O nearby. The Sn's 5 bonds to O, of 1.96 to 2.12 Å, lengthen by between 0.07 and 0.15 Å.", "The following capture's numbers are only for information, and aren't settled, since the energy of one of its two charges isn't. At a charge of 0 the defect can capture a hole from the valence-band top, which frees 4.34 eV. The atoms then move, by 3.3 amu^½ Å in mass-weighted distance, and give 1.53 eV to phonons, so the emission peaks at 2.81 eV. Of that relaxation, 0.39 eV is the correction for the cell's size, mostly for the ions' polarisation beyond it. The motion and its forces are only those within the cell. By the forces that set off that motion, the phonons' mean energy is 67 meV, and so the Huang–Rhys factor is 23. That makes the band 0.76 eV wide at half its height in the cold, and 0.81 eV at 300 K. The two states' parabolas cross 1.3 eV up, which is the classical barrier to capture without light. Any error in HSE06's gap passes into these energies.", "At a charge of 0 the electron is loosely trapped. In our tests such ones came out up to 1.1 eV deeper than in HSE06, so that charge's energy and levels aren't settled.", "These numbers aren't settled, and are only for information. The charges that came out stable are +1, 0 and −1. With the Fermi level at the valence-band top, the formation energy came out at 1.65 eV at a charge of 0. A localised carrier's energy is from an orbital of the distorted cell without it, and moves with its band edge from r²SCAN to HSE06. Counted from the valence-band top, the runs put the level (+1/0) at 4.34 eV and the level (0/−1) at 5.35 eV.", "O₂ is taken as no richer than at 1000 K and 1 bar, and all else is at 0 K. With the Fermi level less than 2.69 eV above the valence-band top its energy is below zero, so it would form until it had pushed the Fermi level back.", "Only the nearest neighbours are listed, so longer bonds may be left out. HSE06 often makes so wide a gap too narrow, by a few tenths of an eV or, in the widest, by over 2 eV, so levels may lie further from one edge or both than is given, and one just inside the true gap may be missed. The edges' error also passes into the formation energies of charged states, and of those with a shallow or localised carrier."]}, "run_times": {"this_property": ["Our DFT code, r²SCAN single point (11 atoms, 100 k-points): 9 s on 4 vCPUs (AMD EPYC).", "Our DFT code, HSE06 single point with band energies (11 atoms, 54 k-points, bands at 3 k-points): 27 s on 16 vCPUs (AMD EPYC).", "Our DFT code, r²SCAN single point with band energies (11 atoms, 160 k-points, bands at 4 k-points): 14 s on 4 vCPUs (AMD EPYC).", "Our DFT code, r²SCAN DFPT Γ-point phonons, permittivity and Born charges with their ground state (11 atoms, 100 k-points, further k-points of its own for the field's response): 19 s on 16 vCPUs (AMD EPYC).", "pydefect, finite-size charge corrections, 16 runs: 2 to 4 s each on 4 vCPUs (AMD EPYC), summing to 45 s.", "Its runs, timed or not, include those on the perfect crystal, and any on an element, but not those behind its hull of competing phases."]}}